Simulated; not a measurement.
{"formula": "Pb2O3", "space_group": "Pnma", "property": "dielectric response", "method": {"name": "r²SCAN perturbation theory, at 0 K", "program": "dft", "known_error": "In our tests of r²SCAN on salts of Pb or Bi, without spin–orbit coupling, no electronic permittivity under 10 was compared with a measurement."}, "notes": ["The indices and the reflectance, at normal incidence, hold well below the gap and above the vibrations, and the polarisability is by Clausius and Mossotti's relation. A single permittivity is a mean over directions, and the single index and the reflectance follow from the mean electronic permittivity. The principal indices are listed lowest first, and the birefringence is their spread.", "Tensors have x along a and y in the plane of a and b, and a Born tensor is that of the atom at its site's listed position, with a row for each direction of the field. An element's sites are numbered in the structure's order.", "The listed frequencies are harmonic, at Γ and transverse, with each degenerate set given once, and a negative one is imaginary. Stability away from Γ wasn't calculated."], "caution": "Some of these results are doubtful; see the notes after them.", "values": {"static_permittivity": null, "electronic_permittivity": 8.31, "ionic_permittivity": null, "refractive_index": 2.88, "principal_refractive_indices": [2.848, 2.901, 2.901], "birefringence": 0.054, "reflectance_below_the_gap": 0.235, "electronic_polarisability_Å3_per_formula_unit": 12.7, "static_permittivity_tensor": null, "electronic_permittivity_tensor": [[8.42, 0, 0], [0, 8.42, 0], [0, 0, 8.11]], "born_charges_e": [{"site": "Pb1", "mean": 4.89, "tensor": [[4.95, -0.63, -0.43], [-0.19, 4.83, -0.41], [0.47, 0.35, 4.89]]}, {"site": "Pb2", "mean": 3.51, "tensor": [[3.34, 0, 0.61], [0, 3.51, 0], [0.61, 0, 3.68]]}, {"site": "O1", "mean": -2.83, "tensor": [[-2.33, 0, -0.33], [0, -3.31, 0], [-0.36, 0, -2.86]]}, {"site": "O2", "mean": -2.78, "tensor": [[-2.98, -0.1, 0.44], [0.24, -2.51, -0.1], [0.47, -0.11, -2.85]]}], "infrared_active_frequencies_cm-1": [-53, 52, 55, 58, 78, 80, 126, 127, 137, 144, 155, 160, 171, 181, 196, 203, 277, 277, 286, 322, 358, 480, 491, 496, 503], "permittivity_that_each_adds": null, "other_optical_frequencies_cm-1": [30, 56, 57, 61, 65, 73, 74, 85, 90, 122, 133, 153, 157, 166, 182, 186, 228, 241, 253, 258, 276, 299, 320, 327, 335, 339, 364, 476, 504, 516, 559, 571], "highest_polar_longitudinal_frequency_cm-1": 555}, "structure": {"cell": {"a": 6.019, "b": 8.48, "c": 5.877}, "sites": [["Pb", "4a", 0, 0, 0], ["Pb", "4c", 0.0369, 0.25, 0.4972], ["O", "4c", 0.4715, 0.25, 0.5945], ["O", "8d", 0.1974, 0.5427, 0.6909]], "relaxed_in": "r²SCAN", "starting_structure": "a calculated one from the Open Quantum Materials Database"}, "ground_state": {"method": "r²SCAN", "program": "dft", "energy_above_hull_meV_per_atom": 59, "magnetic_order": "none"}, "notes_on_the_results": {"notes": ["The least direct gap is only 0.78 eV in r²SCAN, whose gaps are usually too narrow, and spin–orbit coupling is left out, so the electronic permittivity and the figures that follow from it may be far off.", "The static permittivity is too unsure to count as a result. A vibration at Γ is imaginary, at 53i cm⁻¹, so in r²SCAN the crystal would distort, unless zero-point motion or heat holds it. The ions' response holds only at a minimum. Moving the atoms along the vibration at 53i cm⁻¹ would lower the space group to Pna2_1. From the electrons and the real vibrations alone, the static permittivity would be 59.7 along a, 22.8 along b and 104 along c, with a mean of 62.0. That leaves out a polar vibration that came out imaginary or at zero, so a real crystal's value may be far higher for a field along that vibration's dipole.", "The lowest optical vibration's kinetic energy is 66% O and 34% Pb, and the highest one's 100% O.", "By site, the lowest vibration's kinetic energy is 64% O2 and 28% Pb2.", "The structure's symmetry forbids piezoelectricity.", "The remaining notes are on the crystal's structure and ground state.", "Another structure of this formula, one from the Materials Project in space group P2_1/c, lies 50 meV per atom below the crystal.", "At its size, the gap in r²SCAN is typically 20 to 40% too narrow, by our tests, and can be under half the real one."]}, "run_times": {"this_property": ["r²SCAN DFPT Γ-point phonons, permittivity and Born charges with their ground state (20 atoms, 144 k-points, further k-points of its own for the field's response): 2.5 min on 16 vCPUs (Intel Xeon)."]}}